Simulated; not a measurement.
{"formula": "Pa3Hg", "space_group": "P4/mmm", "property": "plasma frequency and Fermi velocity", "method": {"name": "r²SCAN", "program": "The DFT code and BoltzTraP2 26.3.1", "known_error": "In our tests on 28 metals, its plasma frequencies missed the measured ones by 13% in the median and were mostly too high, most of all in the magnets Fe and FeSn, at 1.7 and 2.6 times the measured."}, "notes": ["BoltzTraP2 interpolated the bands from 3471 irreducible k-points. The sums over the Fermi surface are at 300 K, without spin–orbit coupling. The plasma frequency is Drude's, unscreened. All electrons are taken to have one mean free path λ, which isn't calculated. Correlations that make electrons heavier are left out.", "In reality an actinide's 5f bands are much changed by spin–orbit coupling and by correlation, which are left out, so these figures are only a rough guide wherever those bands reach the Fermi level.", "The remaining notes are on the crystal's structure and ground state.", "Few compounds of Pa have been made, so a missing competing phase is likelier than usual.", "DFT can miss strong correlation in the 5f bands of protactinium, so the real states at the Fermi level may be quite different."], "structure": {"cell": {"a": 5.489, "c": 3.215}, "sites": [["Pa", "1a", 0, 0, 0], ["Pa", "2e", 0, 0.5, 0.5], ["Hg", "1c", 0.5, 0.5, 0]], "relaxed_in": "r²SCAN", "starting_structure": "a calculated one from the Alexandria database"}, "values": {"plasma_frequency_eV": 5.48, "rms_fermi_velocity_1e5_m_per_s": 4.07, "resistivity_times_mean_free_path_1e-16_ohm_m2": 7.48, "lowest_plasma_frequency_eV": 5.12, "highest_plasma_frequency_eV": 6.13, "resistivity_times_mean_free_path_along_best_axis_1e-16_ohm_m2": 5.91, "resistivity_times_mean_free_path_along_worst_axis_1e-16_ohm_m2": 8.63}, "ground_state": {"method": "r²SCAN", "program": "dft", "energy_above_hull_meV_per_atom": 0, "magnetic_order": "none"}, "notes_on_the_results": {"notes": ["The plasma frequency is 5.12 eV in the ab plane and 6.13 along c, with a root mean square of 5.48. On their own k-mesh, these sums have 1.68 states per eV and atom at the Fermi level.", "The resistivity times λ is 8.63 × 10⁻¹⁶ Ω m² in the ab plane and 5.91 along c, with a harmonic mean of 7.48."]}, "run_times": {"this_property": ["r²SCAN single point with band energies, 7 runs (4 atoms, 432 k-points): from 14 s (bands at 90 k-points) to 24 s (bands at 320 k-points) on 4 vCPUs (Intel Xeon), summing to 2.3 min.", "r²SCAN single point with band energies, 3 runs (4 atoms, 432 k-points): from 12 s (bands at 1,305 k-points) to 19 s (bands at 1,735 k-points) on 16 vCPUs, summing to 44 s.", "BoltzTraP2, band interpolation and Boltzmann transport, 4 runs (4 atoms, 8 bands): from 7 s (210 irreducible k-points) to 21 s (1,305 irreducible k-points) on 4 vCPUs (Intel Xeon), summing to 50 s.", "BoltzTraP2, band interpolation and Boltzmann transport (4 atoms, 8 bands, 3,471 irreducible k-points): 87 s on 32 vCPUs (Intel Xeon).", "Together these used 71 vCPU-minutes."]}}